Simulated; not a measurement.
{"formula": "Mn3RhS6", "space_group": "R-3", "property": "orbital make-up of the electronic states", "method": {"name": "r²SCAN, with Löwdin's projections of the states", "program": "our DFT code", "known_error": "In our tests on 61 crystals, our DFT code and VASP agreed within 0.05 eV on a centre and 1 point on a share nine times in ten, but another choice of orbitals often changes a share by 10 to 60% of itself, and typically moves a centre by 0.1 eV, or by 0.3 for an early metal's d and 0.7 for a metal's p."}, "notes": ["Our DFT code projects the states on free atoms' orbitals, made orthogonal by Löwdin's method, and our own script averages over energy, so counts and shares are approximate.", "A shell's centre is the mean energy of the middle 80% of its filled states, over all its element's atoms, and its marks are the means around their 10% and 90% points. Its count includes its share of the bonds, so a formally empty shell has one too.", "Energies are from the Fermi level, and states are counted down to −12 eV, or −17 for S 3p. A shell may have gaps between its marks, so its centre is a mean and needn't be a level. Weight in a distant band can pull a mark far out, and the centre too.", "Densities of states are of both spins, and are converged to about 5%, except beside narrow peaks and in dips. Those at the Fermi level are averaged over about 0.1 eV, so beside a steep edge they take in its tail.", "The rest of the states lies in shells that aren't named, such as most elements' outer s, or in no orbital, as between the atoms. Most metals' empty p shells aren't projected on, so their neighbours' counts and shares take in part of that weight.", "The remaining notes are on the crystal's structure and ground state.", "Without a U, r²SCAN can turn an insulating sulfide or selenide with moments into a metal, as r²SCAN did GaV₄S₈ in our tests, though most such metals had no gap in HSE06 either.", "r²SCAN can give a metal moments that are too large, or that the real one lacks, and can choose the wrong order."], "caution": "The crystal's structure or ground state is in some doubt; see the notes after the results.", "structure": {"cell": {"a": 6.02, "c": 16.695}, "sites": [["Mn", "3a", 0, 0, 0], ["Mn", "6c", 0, 0, 0.3256], ["Rh", "3b", 0, 0, 0.5], ["S", "18f", -0.0129, 0.3363, 0.7473]], "relaxed_in": "r²SCAN", "starting_structure": "a calculated one from the Alexandria database"}, "values": {"filled_shells": {"Mn 3d": {"electrons_per_atom": 5.3, "centre_eV": -3.52, "lower_mark_eV": -5.3, "upper_mark_eV": -1.4}, "Rh 4d": {"electrons_per_atom": 7.8, "centre_eV": -3.19, "lower_mark_eV": -5.8, "upper_mark_eV": -1.0}, "S 3p": {"electrons_per_atom": 4.6, "centre_eV": -3.84, "lower_mark_eV": -6.1, "upper_mark_eV": -1.2}}, "states_at_the_fermi_level_per_eV_per_atom": 0.41, "mean_states_per_eV_per_atom_in_ranges_from_the_fermi_level": {"−1.5 to 0 eV": 0.43, "−0.3 to 0 eV": 0.41, "0 to 0.3 eV": 0.51, "0 to 1.5 eV": 0.48}, "shares_at_the_fermi_level_percent": {"S 3p": 49, "Mn 3d": 32, "Rh 4d": 13, "the rest": 6}, "states_at_the_fermi_level_per_eV_per_atom_of_its_element": {"Mn 3d": 0.44, "Rh 4d": 0.53, "S 3p": 0.33}}, "ground_state": {"method": "r²SCAN", "program": "our DFT code", "energy_above_hull_meV_per_atom": 85, "magnetic_order": "antiferromagnetic", "kind_of_order_is_decided_in_this_method": false}, "notes_on_the_results": {"notes": ["Within 1.5 eV of the Fermi level the density of states, per eV and atom and averaged over about 0.1 eV, is highest (0.70) at the upper end of that range. Within 1.5 eV of the Fermi level it is lowest (0.23) at −0.70 eV.", "The remaining notes are on the crystal's structure and ground state.", "The magnetic order is undecided, since the lowest states are too close to rank with confidence.", "In its magnetic order, a distortion strains the crystal by up to 1.5%, which is averaged out in the structure that is given."]}, "run_times": {"this_property": ["Our DFT code, r²SCAN single point with density of states (20 atoms, 196 k-points, 1,092-point k-mesh for the density of states, spin-polarised): 5.4 min on 16 vCPUs (AMD EPYC)."]}}